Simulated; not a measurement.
{"material": "P4/nmm PaAs₂(001) on P6₃/mmc Nb₄AlC₃(0001)", "family": "joints between two conductors", "design": {"substrate": "Nb4AlC3", "film": "PaAs2", "fit": 1}, "method": "One abrupt interface between two stoichiometric slabs in vacuum, at 0 K, with the film strained to the substrate. Indices are on the axes of each space group's standard setting. Each crystal was relaxed beforehand in r²SCAN+rVV10 in VASP. The learned potential PET-MAD ranked its faces and endings, and with D3 chose the arrangement, and but for magnetic metals and some other magnets set the film's thinning and inner displacements and each slab's far face, which DFT holds as they are. r²SCAN+rVV10 in our DFT code (PAW, 480 eV, dipole correction) relaxed up to 6 Å on each side of the interface, and the same atoms of each slab alone, for up to three pairs of endings. The values are those of the pair with the highest work of separation less the cost of its two cuts, which is the potential's less what the bare slabs gain in DFT.", "check_against_measurements": {"summary": "The works were compared with published values for 30 pairs. The 6 pairs of solid elements, whose values rest on estimated surface energies, were 0.27 J/m² off (root mean square), but the 24 of a metal on a carbide, nitride or boride, mostly measured as liquid drops and then raised by 28% (the median by which the solid metals' calculated surface energies exceed their liquids' measured surface tensions), were 1.3 J/m² too high on average, and their differences hardly beat predicting none (1.15 against 1.26 J/m²). The work functions of 41 faces, nearly all of elements, were 0.31 eV off, and 0.11 eV too low on average. Works between other compounds, and the distance, are unchecked. About a fifth of the library was added after this comparison: most of its magnets, ordered alloys and semimetals, every crystal of over 24 atoms, and those with Pr, Nd or a noble gas.", "properties": {"work of separation": {"bar": "missed, with an error in a change of 1.18 J/m², against a bar of 0.45 and 1.44 for predicting no change", "least_change_taken_as_resolved": "1.45 J/m²"}, "contact potential": {"bar": "missed, with an error in a change of 0.41 eV, against a bar of 0.30 and 0.82 for predicting no change", "least_change_taken_as_resolved": "0.45 eV"}}}, "warnings": ["Nothing tests how far the two crystals would react in time, or whether this interface could be grown. Other faces, endings or oxygen contents can give very different values."], "substrate": {"formula": "Nb4AlC3", "space_group": "P6_3/mmc", "lattice_lengths_A": [3.135, 3.135, 24.262], "face": "(0001)", "cells_in_the_ending": 1, "outer_planes_before_relaxing": "Nb, C at 1.2 Å, Nb at 2.5 Å", "on_the_relaxed_bare_face": "each element's outermost atom lies at a depth of 0.0 Å for Nb, 1.1 Å for C and 9.8 Å for Al", "bare_work_function_eV": 4.58}, "film": {"formula": "PaAs2", "space_group": "P4/nmm", "lattice_lengths_A": [3.998, 3.998, 8.139], "face": "(001)", "cells_in_the_ending": 1, "outer_planes_before_relaxing": "As, Pa at 0.7 Å, As₂ at 2.9 Å", "on_the_relaxed_bare_face": "each element's outermost atom lies at a depth of 0.0 Å for As and 0.8 Å for Pa", "note": "The lattice lengths are the unstrained crystal's, and the bare levels the strained film's.", "bare_work_function_eV": 4.6}, "fit": "5 cells of PaAs₂(001) on 9 of Nb₄AlC₃(0001), with [110] along [1-100], in 76.6 Å² and 132 atoms; the film is strained by −0.2% and −4.0% in the plane and +2.0% along its normal", "values": {"work_of_separation_J_per_m2": 3.32, "shortest_distance_across_A": 2.63, "contact_potential_eV": 0.02}, "standard_errors": {}, "definitions": {"work_of_separation_J_per_m2": "The energy to part the interface into two relaxed slabs, with the film still strained.", "shortest_distance_across_A": "The shortest distance between an atom of the substrate and one of the film.", "contact_potential_eV": "The film's work function less the substrate's, on the bare faces that join."}, "search": ["the learned potential PET-MAD, with D3's dispersion, relaxed 32 placings of 2 pairs of endings, and has a work of separation of 3.63 J/m² for this one", "Nb₄AlC₃ ends, before relaxing and in one cell of its face, in Nb, C at 1.2 Å, Nb at 2.5 Å", "PaAs₂ ends, before relaxing and in one cell of its face, in As, Pa at 0.7 Å, As₂ at 2.9 Å"], "other_endings": [], "bonding": "shortest distance across 2.63 Å (As–Nb, the film's atom first); contacts within 1.17 times their covalent radii and 0.7 Å of both atoms' shortest: As–Nb 17.0 per nm² at 2.63–3.10 Å", "structure": {"cell_A": [[0.0, 5.43, 0.0], [-14.109, -2.715, 0.0], [0.0, 0.0, 40.32]], "symbols": "Al Nb C Nb C Nb C Nb Al Nb C Nb C Nb C Nb Al Nb C Nb C Nb C Nb Al Nb C Nb C Nb C Nb Al Nb C Nb C Nb C Nb Al Nb C Nb C Nb C Nb Al Nb C Nb C Nb C Nb Al Nb C Nb C Nb C Nb Al Nb C Nb C Nb C Nb As Pa As As Pa As As Pa As As Pa As As Pa As As Pa As As Pa As As Pa As As Pa As As Pa As As Pa As As Pa As As Pa As As Pa As As Pa As As Pa As As Pa As As Pa As As Pa As As Pa As", "substrate_atoms": 72, "positions_from_the_learned_potential_A": [[-10.97, 0.9, 6.93], [-12.54, 0.0, 9.14], [-12.54, 1.81, 10.31], [-10.98, 0.91, 11.61], [-12.55, -0.0, 12.94], [-12.54, 1.8, 14.27], [-10.97, 0.9, 15.57], [-12.52, 0.02, 16.84], [-7.83, 0.9, 6.93], [-9.41, 0.0, 9.14], [-9.41, 1.81, 10.31], [-7.84, 0.91, 11.61], [-9.4, -0.01, 12.94], [-9.41, 1.79, 14.26], [-7.86, 0.89, 15.59], [-9.42, 0.02, 16.84], [-9.4, 3.62, 6.93], [-10.98, 2.72, 9.14], [-10.98, -0.91, 10.31], [-9.41, -1.81, 11.61], [-10.97, 2.72, 12.94], [-10.98, -0.88, 14.28], [-9.4, -1.79, 15.58], [-10.97, 2.72, 16.69], [-4.7, 0.9, 6.93], [-6.27, 0.0, 9.14], [-6.27, 1.81, 10.31], [-4.71, 0.91, 11.61], [-6.26, -0.0, 12.94], [-6.27, 1.8, 14.28], [-4.74, 0.92, 15.6], [-6.33, -0.01, 16.83], [-6.27, 3.62, 6.93], [-7.84, 2.72, 9.14], [-7.84, -0.91, 10.31], [-6.27, 3.62, 11.61], [-7.84, 2.71, 12.94], [-7.83, -0.9, 14.27], [-6.25, 3.62, 15.6], [-7.84, 2.72, 16.7], [-1.56, 0.9, 6.93], [-3.14, 0.0, 9.14], [-3.14, 1.81, 10.31], [-1.57, 0.91, 11.61], [-3.13, 0.0, 12.95], [-3.14, 1.83, 14.29], [-1.59, 0.9, 15.61], [-3.19, 0.04, 16.78], [-3.13, 3.62, 6.93], [-4.71, 2.72, 9.14], [-4.7, -0.91, 10.31], [-3.14, 3.62, 11.61], [-4.71, 2.72, 12.95], [-4.7, -0.89, 14.29], [-3.1, 3.63, 15.61], [-4.66, 2.75, 16.76], [-12.54, -1.81, 6.93], [-0.0, 0.0, 9.14], [-0.0, 1.81, 10.31], [-12.54, -1.81, 11.61], [-0.0, 5.43, 12.94], [-0.01, 1.81, 14.27], [-12.55, -1.79, 15.59], [-0.0, 5.43, 16.72], [-14.1, 0.9, 6.93], [-1.57, 2.72, 9.14], [-1.57, 4.53, 10.31], [-0.0, 3.62, 11.61], [-1.57, 2.71, 12.95], [-1.57, 4.51, 14.29], [-14.09, 0.89, 15.59], [-1.51, 2.7, 16.83], [-5.3, 4.08, 33.39], [-2.48, 4.08, 32.58], [-3.89, 2.72, 30.29], [-3.89, 0.01, 30.29], [-5.29, 4.09, 28.0], [-2.47, 4.09, 27.26], [-5.29, 4.08, 25.04], [-2.47, 4.08, 24.3], [-3.9, 2.71, 22.04], [-3.89, -0.01, 22.03], [-5.29, 4.07, 19.79], [-2.51, 4.06, 18.91], [-10.94, -1.35, 33.39], [-8.12, -1.35, 32.58], [-9.53, 2.72, 30.29], [-9.53, 0.01, 30.29], [-10.94, -1.35, 28.0], [-8.12, -1.34, 27.26], [-10.94, -1.35, 25.04], [-8.12, -1.35, 24.3], [-9.54, 2.72, 22.0], [-9.54, -0.02, 21.99], [-10.94, -1.36, 19.71], [-8.05, -1.26, 18.85], [-8.12, 1.37, 33.39], [-5.3, 1.37, 32.58], [-6.71, 0.0, 30.29], [-6.71, 2.72, 30.29], [-8.12, 1.37, 28.0], [-5.29, 1.37, 27.26], [-8.12, 1.37, 25.04], [-5.3, 1.37, 24.3], [-6.71, 0.01, 22.01], [-6.71, 2.71, 22.02], [-8.12, 1.39, 19.76], [-5.25, 1.33, 18.9], [-2.48, 1.37, 33.39], [-13.77, -1.35, 32.58], [-1.07, 0.0, 30.29], [-1.07, 2.72, 30.29], [-2.47, 1.37, 28.0], [-13.76, -1.34, 27.26], [-2.47, 1.37, 25.04], [-13.76, -1.35, 24.3], [-1.07, 0.0, 22.03], [-1.07, 2.72, 22.02], [-2.49, 1.37, 19.8], [-13.85, -1.26, 18.85], [-13.76, 1.37, 33.39], [-10.94, 1.37, 32.58], [-12.36, 0.0, 30.29], [-12.36, 2.72, 30.29], [-13.76, 1.37, 28.0], [-10.94, 1.37, 27.26], [-13.76, 1.37, 25.04], [-10.94, 1.37, 24.3], [-12.35, -0.01, 21.99], [-12.35, 2.72, 22.0], [-13.76, 1.39, 19.77], [-10.95, 1.29, 18.87]], "relaxed_positions_A": [[-10.97, 0.9, 6.93], [-12.54, 0.0, 9.14], [-12.54, 1.81, 10.31], [-10.98, 0.91, 11.61], [-12.54, -0.0, 12.94], [-12.55, 1.8, 14.28], [-10.97, 0.89, 15.55], [-12.52, 0.01, 16.79], [-7.83, 0.9, 6.93], [-9.41, 0.0, 9.14], [-9.41, 1.81, 10.31], [-7.84, 0.91, 11.61], [-9.41, -0.0, 12.94], [-9.4, 1.8, 14.28], [-7.85, 0.89, 15.57], [-9.42, 0.01, 16.79], [-9.4, 3.62, 6.93], [-10.98, 2.72, 9.14], [-10.98, -0.91, 10.31], [-9.41, -1.81, 11.61], [-10.98, 2.72, 12.94], [-10.97, -0.89, 14.29], [-9.4, -1.81, 15.59], [-10.98, 2.71, 16.7], [-4.7, 0.9, 6.93], [-6.27, 0.0, 9.14], [-6.27, 1.81, 10.31], [-4.71, 0.91, 11.61], [-6.27, -0.0, 12.94], [-6.27, 1.8, 14.28], [-4.72, 0.9, 15.57], [-6.31, -0.0, 16.77], [-6.27, 3.62, 6.93], [-7.84, 2.72, 9.14], [-7.84, -0.91, 10.31], [-6.27, 3.62, 11.61], [-7.84, 2.72, 12.94], [-7.84, -0.91, 14.28], [-6.25, 3.62, 15.59], [-7.81, 2.72, 16.71], [-1.56, 0.9, 6.93], [-3.14, 0.0, 9.14], [-3.14, 1.81, 10.31], [-1.57, 0.91, 11.61], [-3.14, -0.0, 12.94], [-3.12, 1.81, 14.28], [-1.59, 0.9, 15.58], [-3.17, 0.0, 16.74], [-3.13, 3.62, 6.93], [-4.71, 2.72, 9.14], [-4.7, -0.91, 10.31], [-3.14, 3.62, 11.61], [-4.7, 2.71, 12.94], [-4.72, -0.9, 14.28], [-3.12, 3.61, 15.57], [-4.67, 2.72, 16.73], [-12.54, -1.81, 6.93], [-0.0, 0.0, 9.14], [-0.0, 1.81, 10.31], [-12.54, -1.81, 11.61], [-0.0, 5.43, 12.94], [0.0, 1.8, 14.28], [-12.55, -1.81, 15.59], [-0.03, 5.44, 16.71], [-14.1, 0.9, 6.93], [-1.57, 2.72, 9.14], [-1.57, 4.53, 10.31], [-0.0, 3.62, 11.61], [-1.57, 2.71, 12.94], [-1.57, 4.51, 14.28], [-14.09, 0.89, 15.58], [-1.53, 2.71, 16.77], [-5.3, 4.09, 33.45], [-2.48, 4.09, 32.64], [-3.89, 2.73, 30.36], [-3.89, 0.02, 30.36], [-5.3, 4.1, 28.06], [-2.48, 4.1, 27.32], [-5.3, 4.09, 25.1], [-2.48, 4.09, 24.36], [-3.9, 2.72, 22.08], [-3.88, 0.01, 22.08], [-5.3, 4.08, 19.84], [-2.47, 4.07, 18.93], [-10.95, -1.34, 33.45], [-8.13, -1.34, 32.64], [-9.54, 2.73, 30.36], [-9.54, 0.02, 30.36], [-10.94, -1.34, 28.06], [-8.12, -1.33, 27.32], [-10.94, -1.34, 25.1], [-8.12, -1.34, 24.36], [-9.54, 2.74, 22.08], [-9.54, 0.01, 22.07], [-10.94, -1.38, 19.82], [-8.1, -1.27, 18.9], [-8.12, 1.38, 33.45], [-5.3, 1.38, 32.64], [-6.71, 0.01, 30.36], [-6.72, 2.73, 30.36], [-8.12, 1.38, 28.06], [-5.3, 1.38, 27.32], [-8.12, 1.38, 25.1], [-5.3, 1.38, 24.36], [-6.71, 0.03, 22.07], [-6.72, 2.75, 22.08], [-8.13, 1.41, 19.84], [-5.3, 1.35, 18.93], [-2.48, 1.38, 33.45], [-13.77, -1.34, 32.64], [-1.07, 0.01, 30.36], [-1.07, 2.73, 30.36], [-2.48, 1.38, 28.06], [-13.76, -1.33, 27.32], [-2.48, 1.38, 25.1], [-13.76, -1.34, 24.36], [-1.05, 0.03, 22.08], [-1.07, 2.75, 22.07], [-2.48, 1.37, 19.84], [-13.78, -1.28, 18.91], [-13.77, 1.38, 33.45], [-10.95, 1.38, 32.64], [-12.36, 0.01, 30.36], [-12.36, 2.73, 30.36], [-13.76, 1.38, 28.06], [-10.94, 1.38, 27.32], [-13.76, 1.38, 25.1], [-10.94, 1.38, 24.36], [-12.35, 0.01, 22.07], [-12.34, 2.73, 22.08], [-13.75, 1.41, 19.84], [-10.94, 1.29, 18.91]], "largest_force_eV_per_A": 0.025}, "run_times": ["structure search with the learned potential PET-MAD and D3 (132 atoms): 260 s on 16 vCPUs (AMD EPYC).", "r²SCAN+rVV10 relaxation of a slab in our DFT code, 2 runs (60 to 132 atoms): 504 to 3,524 s each on 16 vCPUs (AMD EPYC).", "r²SCAN+rVV10 single point of a slab in our DFT code, 2 runs (60 to 132 atoms): 215 to 1,582 s each on 16 vCPUs (AMD EPYC).", "r²SCAN+rVV10 relaxation of a slab in our DFT code (72 atoms): 97 s on 16 vCPUs (AMD EPYC).", "r²SCAN+rVV10 single point of a slab in our DFT code (72 atoms): 32 s on 16 vCPUs (AMD EPYC)."]}